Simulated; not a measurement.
{"formula": "C16H12ClFN2", "space_group": "P-1", "property": "spin–orbit splittings at the band edges", "method": {"name": "r²SCAN with spin–orbit coupling", "program": "dft", "known_error": "In our tests on 11 semiconductors with no atom heavier than tellurium, r²SCAN's split-off energies were typically 5% under the measured ones (in Carrier and Wei, arXiv:cond-mat/0403409), while its gaps are usually too narrow, and its spin splittings have had only one test against measurement (Sakano et al., arXiv:1205.3005)."}, "notes": ["The bands, and so the gap, were made self-consistent with spin–orbit coupling, with no atom moved.", "The crystal has an inversion, which with time reversal keeps every level twofold, so no band's spins are split.", "Coordinates of k are in the reciprocal axes of the conventional cell."], "caution": "The crystal's structure or ground state is in some doubt; see the notes after the results.", "values": {"r²SCAN_gap_without_the_coupling_eV": 1.87, "r²SCAN_gap_with_the_coupling_eV": 1.87, "valence_top_at": "zone-boundary point k = (0, 0.5, 0)", "conduction_bottom_at": "zone-boundary point k = (0, 0.5, 0)", "valence_spin_splitting_meV": 0, "valence_spin_splitting_coefficient_α_eV_Å": 0, "conduction_spin_splitting_meV": 0, "conduction_spin_splitting_coefficient_α_eV_Å": 0}, "structure": {"cell": {"a": 7.267, "b": 8.782, "c": 11.345, "alpha": 68.79, "beta": 74.91, "gamma": 76.15}, "sites": [["C", "2i", 0.0012, 0.0876, 0.1084], ["C", "2i", 0.0257, 0.7605, 0.991], ["C", "2i", 0.0942, 0.4709, 0.8333], ["C", "2i", 0.1018, 0.4674, 0.1767], ["C", "2i", 0.1276, 0.3222, 0.9278], ["C", "2i", 0.1544, 0.9886, 0.8187], ["C", "2i", 0.2159, 0.6868, 0.013], ["C", "2i", 0.2107, 0.8365, 0.3878], ["C", "2i", 0.2551, 0.5631, 0.7446], ["C", "2i", 0.2911, 0.7283, 0.3173], ["C", "2i", 0.3216, 0.861, 0.4597], ["C", "2i", 0.3422, 0.9168, 0.8419], ["C", "2i", 0.3732, 0.7679, 0.9372], ["C", "2i", 0.4103, 0.3263, 0.6079], ["C", "2i", 0.4818, 0.6434, 0.3187], ["C", "2i", 0.4907, 0.2183, 0.5369], ["H", "2i", 0.0636, 0.9008, 0.3884], ["H", "2i", 0.1463, 0.032, 0.1253], ["H", "2i", 0.1348, 0.1056, 0.7425], ["H", "2i", 0.2055, 0.7066, 0.2614], ["H", "2i", 0.2278, 0.6094, 0.6462], ["H", "2i", 0.2496, 0.6739, 0.769], ["H", "2i", 0.2754, 0.267, 0.9385], ["H", "2i", 0.2634, 0.3893, 0.6036], ["H", "2i", 0.4086, 0.1972, 0.4788], ["H", "2i", 0.4629, 0.9791, 0.7827], ["H", "2i", 0.4693, 0.5129, 0.2034], ["H", "2i", 0.5169, 0.7075, 0.9538], ["N", "2i", 0.2492, 0.5391, 0.1069], ["N", "2i", 0.444, 0.467, 0.7484], ["Cl", "2i", 0.1544, 0.2783, 0.2952], ["F", "2i", 0.2411, 0.9641, 0.5313]], "relaxed_in": "r²SCAN+rVV10", "starting_structure": "a measured one from the Crystallography Open Database"}, "ground_state": {"method": "r²SCAN+rVV10", "program": "dft", "energy_above_hull_meV_per_atom": 269, "magnetic_order": "none"}, "notes_on_the_results": {"notes": ["Without the coupling, neither edge is a threefold level that lies clear of the other bands, so no split-off energy is given.", "The remaining notes are on the crystal's structure and ground state.", "In our tests on crystals of molecules, so narrow a gap in r²SCAN+rVV10 was typically 25 to 40% narrower than HSE06's, which may itself be too narrow."]}, "run_times": {"this_property": ["r²SCAN single point, 2 runs (64 atoms): 10 s (18 k-points) and 27 s (60 k-points) on 16 vCPUs (Intel Xeon).", "r²SCAN single point with band energies, 3 runs (64 atoms, 18 k-points): from 15 s (bands at 47 k-points) to 27 s (bands at 94 k-points) on 16 vCPUs, summing to 65 s.", "r²SCAN+SOC single point with band energies (64 atoms, 18 k-points, with a search for the band edges over many further k-points): 49 s on 16 vCPUs (Intel Xeon).", "Together these used 40 vCPU-minutes."]}}